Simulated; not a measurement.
{"formula": "PbCuScS3", "space_group": "Cmcm", "property": "band gap", "method": {"name": "HSE06, without phonons or spin–orbit coupling, but for the values that name the coupling", "program": "dft", "known_error": "In our tests on 56 compounds of Tl, Pb or Bi, HSE06 without spin–orbit coupling missed the measured gap by 0.5 eV on average, and was usually too wide."}, "notes": ["HSE06's band edges were sought on its k-mesh, at points where the ground state's bands lie at or near their edges, and where its own levels pointed to a narrower gap. So a place that symmetry doesn't fix is usually taken from those bands, and is only rough.", "The change that spin–orbit coupling makes to the gap is from HSE06 made self-consistent with it.", "In our tests on 16 gaps under 4 eV, HSE06 with the coupling was 0.2 eV narrower than measured on average, and it can be 1 eV narrower in an ionic crystal.", "Coordinates of k are in the reciprocal axes of the conventional cell."], "structure": {"cell": {"a": 3.802, "b": 12.921, "c": 9.754}, "sites": [["Pb", "4c", 0, 0.25, 0.25], ["Cu", "4c", 0, 0.5322, 0.25], ["Sc", "4a", 0, 0, 0], ["S", "4c", 0, 0.9276, 0.25], ["S", "8f", 0, 0.3674, 0.5572]], "relaxed_in": "r²SCAN", "starting_structure": "a calculated one, made by putting other elements into a structure from the Materials Project or the Crystallography Open Database and relaxing it with the learned potential PET-OMat"}, "values": {"band_gap_eV": 2.05, "gap_type": "indirect", "valence_top_at": "Γ", "conduction_bottom_at": "near k = (0.4, 1, 0)", "least_direct_gap_eV": 2.36, "least_direct_gap_at": "zone-boundary point k = (0, 1, 0)", "band_gap_with_spin_orbit_eV": 1.74, "least_direct_gap_with_spin_orbit_eV": 2.26}, "ground_state": {"method": "r²SCAN", "program": "dft", "energy_above_hull_meV_per_atom": 0, "band_gap_eV": 1.36, "band_gap_with_spin_orbit_eV": 1.1, "magnetic_order": "none"}, "run_times": {"this_property": ["HSE06 single point with band energies, 2 runs (12 atoms, bands at 1 k-point): 8 s (20 k-points) and 19 s (96 k-points) on 16 vCPUs (AMD EPYC).", "HSE06+SOC single point with band energies (12 atoms, 20 k-points, bands at 1 k-point): 39 s on 16 vCPUs (AMD EPYC).", "Together these used 18 vCPU-minutes."]}}